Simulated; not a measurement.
{"formula": "AgAlS2", "space_group": "I-42d", "property": "point defect", "of": {"defect": "Ag vacancy"}, "method": {"name": "HSE06 supercell at one k-point, with the atoms held where r²SCAN left them after a search in PBEsol, and corrected for its size", "program": "VASP 6.6.1, with our DFT code for the band gap and the permittivities, and pydefect 0.10.1 for the correction", "known_error": "This sort of defect wasn't checked systematically, but donors' levels deeper than 0.1 eV were 0.3 eV from measured ones on average, and anion vacancies' 0.5 eV; it binds localised holes less deeply than our study in r²SCAN, by up to 2 eV in the widest gaps."}, "notes": ["Charges from +1 to −1 were calculated, in a supercell of 48 atoms whose images lie 10.4 Å apart. There, at one mean-value k-point, away from Γ, VASP relaxed eight defect structures with PBEsol, and then, with r²SCAN, the best at each charge that the defect held. A relaxation stops, often at its first step in the second functional, once it is predicted to gain under 4 meV more in the first or 8 meV in the second, and that gain is counted. One that runs out of steps may have up to 50 meV left. The size correction (after Kumagai and Oba) uses a static permittivity of 7.5 to 7.7 by axis.", "The remaining notes are on the crystal's structure and ground state.", "r²SCAN puts Cu's and Ag's filled d levels too high, so such a compound's gap is typically 0.6 to 1.1 eV too narrow, and can close."], "caution": "Some of these results are doubtful; see the notes after them.", "structure": {"cell": {"a": 5.732, "c": 10.34}, "sites": [["Ag", "4a", 0, 0, 0], ["Al", "4b", 0, 0, 0.5], ["S", "8d", 0.2953, 0.25, 0.125]], "relaxed_in": "r²SCAN", "starting_structure": "a measured one from the Crystallography Open Database"}, "values": {"host_band_gap_eV": 3.15, "stable_charges": [0, -1], "further_charges_may_be_stable": true, "transition_levels": [{"charges": "0/-1", "above_valence_band_eV": null, "below_conduction_band_eV": null}]}, "ground_state": {"method": "r²SCAN", "program": "our DFT code", "energy_above_hull_meV_per_atom": 0, "magnetic_order": "none"}, "notes_on_the_results": {"notes": ["VASP then ran HSE06 on two of the defect's structures and on the perfect cell, with the atoms held. Those are the states that were stable in r²SCAN or might become so, and the hybrid hasn't tested any other charge. The valence-band top is the perfect cell's highest level, moved by r²SCAN's step from its k-point to the true top, and the gap of 3.2 eV is HSE06's by our DFT code.", "As the Fermi level rises through the gap, the defect's charge goes from 0 to −1. (0/−1) isn't settled: at a charge of 0, the study in r²SCAN, with self-interaction taken out, traps its hole, and the hybrid binds it less than that study does, and by under 0.6 eV if at all, on a structure from that study. It isn't known whether the defect can turn positive.", "Counting from the valence-band top, the study from r²SCAN's energies, in the same gap, has (0/−1) at 0.47 eV. That study's energy at a charge of 0 isn't plain r²SCAN's, whose self-interaction tends to spread a carrier. The trapped hole's energy is taken from its orbital, as calculated in the same structure without that carrier.", "At a charge of −1, its 4 nearest S (at first 2.57 Å away) move about 0.1 Å inwards.", "With self-interaction taken out, the study in r²SCAN traps a hole 0.47 eV from the valence-band top, at a charge of 0. Methods can differ by half an eV or more on such a carrier, even on one structure.", "These further numbers aren't settled. A state at a charge of 0 isn't counted, since a carrier is bound less than in r²SCAN with its self-interaction taken out. If it is counted, then by HSE06's own states, at 0 and −1, (0/−1) lies 0.22 eV above the valence-band top. The energy of so spread a hole depends on the cell. At its one k-point, the perfect crystal's highest filled level lies 0.02 eV below the valence-band top, and the hole gains up to 0.13 eV by exchange with itself.", "No starting structure put a second hole into the first one's distortion, so a state with two may lie lower than any here, which would deepen its level or add one.", "HSE06 often makes so wide a gap too narrow, by a few tenths of an eV or, in the widest, by over 2 eV, so levels may lie further from one edge or both than is given, and one just inside the true gap may be missed."]}, "run_times": {"this_property": ["Our DFT code, r²SCAN single point (8 atoms, 75 k-points): 3 s on 4 vCPUs (AMD EPYC).", "Our DFT code, HSE06 single point with band energies (8 atoms, 75 k-points, bands at 2 k-points): 19 s on 16 vCPUs (AMD EPYC).", "Our DFT code, r²SCAN single point with band energies (8 atoms, 5×5×5 k-mesh, bands at 4 k-points): 4 s on 4 vCPUs (AMD EPYC).", "Our DFT code, r²SCAN DFPT Γ-point phonons, permittivity and Born charges with their ground state (8 atoms, 5×5×5 k-mesh, 5×5×5 k-mesh for the density and further k-points of its own for the field's response): 40 s on 16 vCPUs (Intel Xeon).", "pydefect, finite-size charge corrections, 11 runs: 1 to 3 s each on 4 vCPUs (AMD EPYC), summing to 23 s.", "Its runs, timed or not, include those on the perfect crystal, and the semilocal search for the defect's structures."]}}